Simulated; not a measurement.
{"formula": "K2AgSbS4", "space_group": "Pnn2", "property": "point defect", "of": {"defect": "Sm on Ag's site", "site_is_one_of": [["Ag", "2a", 0, 0, 0.5125], ["Ag", "2b", 0, 0.5, 0.7968]]}, "method": {"name": "DD-RSH-CAM supercell at one k-point, with the atoms held where r²SCAN+rVV10 left them after a search in PBEsol, and corrected for its size, with the 4f electrons of Sm held in the core, as many as Sm³⁺ has", "program": "VASP 6.6.1, with our DFT code for the band gap and the permittivities, and pydefect 0.10.1 for the correction", "known_error": "This sort of defect wasn't checked systematically, but donors' levels deeper than 0.1 eV were 0.4 eV from measured ones on average, and anion vacancies' 0.2 eV; any level at which the 4f shell of Sm gains or loses an electron is missing, and so is any charge that needs one."}, "notes": ["Charges from +2 to −2 were calculated, in a supercell of 64 atoms whose images lie 12.9 Å apart. There, at one mean-value k-point, away from Γ, VASP relaxed 21 defect structures with PBEsol, and then, with r²SCAN+rVV10, the best at each charge that the defect held. A relaxation stops, often at its first step in the second functional, once it is predicted to gain under 4 meV more in the first or 8 meV in the second, and that gain is counted. One that runs out of steps may have up to 50 meV left. The size correction (after Kumagai and Oba) uses a static permittivity of 8.4 to 8.9 by axis.", "Only the nearest neighbours are listed, so longer bonds may be left out.", "The remaining notes are on the crystal's structure and ground state.", "r²SCAN+rVV10 puts Cu's and Ag's filled d levels too high, so such a compound's gap is typically 0.6 to 1.1 eV too narrow, and can close."], "caution": "Some of these results are doubtful; see the notes after them.", "structure": {"cell": {"a": 10.212, "b": 10.494, "c": 7.852}, "sites": [["K", "2a", 0, 0, 0], ["K", "2b", 0, 0.5, 0.3376], ["K", "4c", 0.2548, 0.2291, 0.4994], ["Ag", "2a", 0, 0, 0.5125], ["Ag", "2b", 0, 0.5, 0.7968], ["Sb", "4c", 0.2281, 0.7742, 0.5001], ["S", "4c", 0.0449, 0.7974, 0.3196], ["S", "4c", 0.075, 0.2783, 0.8438], ["S", "4c", 0.2145, 0.9486, 0.6881], ["S", "4c", 0.2182, 0.577, 0.64]], "relaxed_in": "r²SCAN+rVV10", "starting_structure": "a measured one from the Crystallography Open Database"}, "values": {"host_band_gap_eV": 3.1, "stable_charges": null, "transition_levels": [{"charges": "+2/0", "above_valence_band_eV": 1.62, "below_conduction_band_eV": 1.48}, {"charges": "0/-2", "above_valence_band_eV": null, "below_conduction_band_eV": null}]}, "ground_state": {"method": "r²SCAN+rVV10", "program": "our DFT code", "energy_above_hull_meV_per_atom": 2, "magnetic_order": "none"}, "notes_on_the_results": {"notes": ["VASP then ran DD-RSH-CAM on five of the defect's structures and on the perfect cell, with the atoms held. Those are the states that were stable in r²SCAN or might become so, and the hybrid hasn't tested any other charge. The valence-band top is the perfect cell's highest level, moved by r²SCAN's step from its k-point to the true top, and the gap of 3.1 eV is DD-RSH-CAM's by our DFT code. These values leave out spin–orbit coupling, which hardly changes the ground state's gap. DD-RSH-CAM's share of exact exchange falls from 100% at short range to 22% at long range, which is the inverse of the crystal's electronic permittivity, and is half way between at 0.4 Å.", "The study in r²SCAN has these doubts. At a charge of −1, but for the move of the conduction-band bottom to HSE06's, electrons are bound hardly more deeply than in the perfect crystal, if at all, and may lie on the host. So that charge isn't counted. Whether a charge more negative than 0 is stable isn't known, since that turns on an energy that this method can't give. The hybrid ran only on its structures, so a level beside a charge of −1 isn't settled here either.", "As the Fermi level rises through the gap, the defect's charge seems to go from +2 to 0, then −2. (+2/0) lies 1.62 eV above the valence-band top and 1.48 eV below the conduction-band bottom. It takes more than one electron at once (negative U), and there the charge +1 lies 0.11 eV higher. (0/−2) isn't settled, and came out 2.45 eV above the valence-band top and 0.65 eV below the conduction-band bottom. It takes more than one electron at once (negative U), and there the charge −1 lies 0.17 eV higher.", "Counting from the valence-band top, the study from r²SCAN+rVV10's energies, in HSE06's gap of 2.2 eV, has (+2/+1) at 0.80 eV; (+1/0) at 0.86 eV; (0/−1) at 1.55 eV; (−1/−2) at 1.55 eV. That puts (+2/+1) 1.40 eV, (+1/0) 1.34 eV, (0/−1) 0.65 eV and (−1/−2) 0.65 eV below HSE06's conduction-band bottom. Not all of that study's levels are settled.", "At a charge of +2, it has 6 S at 2.69 to 3.26 Å, where Ag had 4 S at 2.65 Å, and lies 0.6 Å off the site. At a charge of 0, it has 4 S at 2.49 to 2.83 Å, where Ag had 4 S at 2.65 Å, and lies 0.5 Å off the site. At a charge of −2, it has 5 S at 2.64 to 2.95 Å and 1 Sb at 3.17 Å, where Ag had 4 S at 2.65 Å and 1 Sb at 3.32 Å, and lies 0.5 Å off the site, and 2 S atoms have moved 1.1 Å off their sites.", "At a charge of −2, DD-RSH-CAM leaves a force of 1.2 eV/Å, net of any in the perfect cell, on an atom, so that state might gain up to some tenths of an eV by relaxing.", "At a charge of −2 at least one starting structure didn't settle, or rearranged the whole cell, and is left out. It didn't settle on every site, so a lower one may have been missed. The 4f electrons of Sm are held in the core, so any band edge, level or trapping that they would bring is left out."]}, "run_times": {"this_property": ["Our DFT code, r²SCAN DFPT permittivity and Born charges with their ground state (32 atoms, 24 k-points, further k-points of its own for the field's response): 2.8 min on 16 vCPUs (Intel Xeon).", "Our DFT code, RPA@r²SCAN dielectric matrix at one q-point with its ground state (32 atoms, 1 k-point, 3,510 empty bands, 100 eV screening cutoff): 5.5 min on 16 vCPUs (Intel Xeon).", "Our DFT code, DD-RSH-CAM single point (32 atoms, 12 k-points): 4.1 min on 32 vCPUs (Intel Xeon).", "Our DFT code, DD-RSH-CAM's screened stand-in single point with band energies (32 atoms, 12 k-points, bands at 2 k-points): 4.6 min on 32 vCPUs (Intel Xeon).", "Our DFT code, r²SCAN single point (32 atoms, 3×3×3 k-mesh): 34 s on 4 vCPUs (AMD EPYC).", "Our DFT code, r²SCAN single point (32 atoms, 54 k-points): 22 s on 16 vCPUs (AMD EPYC).", "Our DFT code, r²SCAN single point with band energies, 3 runs (32 atoms): from 17 s (36 k-points, bands at 4 k-points) to 43 s (3×3×3 k-mesh, bands at 47 k-points) on 16 vCPUs, summing to 85 s.", "Our DFT code, HSE06 single point with band energies (32 atoms, 12 k-points, bands at 2 k-points): 3.9 min on 32 vCPUs (Intel Xeon).", "Our DFT code, r²SCAN DFPT Γ-point phonons, permittivity and Born charges with their ground state (32 atoms, 24 k-points, further k-points of its own for the field's response): 3.7 min on 16 vCPUs (AMD EPYC).", "pydefect, finite-size charge corrections, 23 runs: 2 s each on 4 vCPUs, summing to 46 s.", "Its runs, timed or not, include those on the perfect crystal, and the semilocal search for the defect's structures."]}}